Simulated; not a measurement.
{"formula": "Ag2CuTe2S6", "space_group": "C2/m", "property": "orbital make-up of the electronic states", "method": {"name": "r²SCAN, with Löwdin's projections of the states", "program": "our DFT code", "known_error": "In our tests on 61 crystals, our DFT code and VASP agreed within 0.05 eV on a centre and 1 point on a share nine times in ten, but another choice of orbitals often changes a share by 10 to 60% of itself, and typically moves a centre by 0.1 eV, or by 0.3 for an early metal's d and 0.7 for a metal's p."}, "notes": ["Our DFT code projects the states on free atoms' orbitals, made orthogonal by Löwdin's method, and our own script averages over energy, so counts and shares are approximate.", "A shell's centre is the mean energy of the middle 80% of its filled states, over all its element's atoms, and its marks are the means around their 10% and 90% points. Its count includes its share of the bonds, so a formally empty shell has one too.", "Energies are from the Fermi level, and states are counted down to −12 eV, or −17 for Te 5s, Te 5p and S 3p. A shell may have gaps between its marks, so its centre is a mean and needn't be a level. Weight in a distant band can pull a mark far out, and the centre too.", "Densities of states are of both spins, and are converged to about 5%, except beside narrow peaks and in dips. Those at the Fermi level are averaged over about 0.1 eV, so beside a steep edge they take in its tail.", "The rest of the states lies in shells that aren't named, such as most elements' outer s, or in no orbital, as between the atoms. Most metals' empty p shells aren't projected on, so their neighbours' counts and shares take in part of that weight.", "These states are calculated without spin–orbit coupling, which would split Te 5p."], "caution": "The crystal's structure or ground state is in some doubt; see the notes after the results.", "values": {"filled_shells": {"Ag 4d": {"electrons_per_atom": 9.8, "centre_eV": -3.69, "lower_mark_eV": -4.9, "upper_mark_eV": -2.1}, "Cu 3d": {"electrons_per_atom": 9.6, "centre_eV": -2.21, "lower_mark_eV": -3.7, "upper_mark_eV": -0.9}, "Te 5s": {"electrons_per_atom": 1.9, "centre_eV": -11.76, "lower_mark_eV": -15.6, "upper_mark_eV": -3.0}, "Te 5p": {"electrons_per_atom": 3.0, "centre_eV": null, "lower_mark_eV": null, "upper_mark_eV": -2.4}, "S 3p": {"electrons_per_atom": 4.7, "centre_eV": -3.36, "lower_mark_eV": -6.1, "upper_mark_eV": -0.7}}, "states_at_the_fermi_level_per_eV_per_atom": 0.29, "mean_states_per_eV_per_atom_in_ranges_from_the_fermi_level": {"−1.5 to 0 eV": 0.57, "−0.3 to 0 eV": 0.55, "0 to 0.3 eV": 0.25, "0 to 1.5 eV": 0.21}, "shares_at_the_fermi_level_percent": {"S 3p": 61, "Cu 3d": 17, "Ag 4d": 11, "Te 5s": 3, "Te 5p": 3, "the rest": 4}, "states_at_the_fermi_level_per_eV_per_atom_of_its_element": {"Ag 4d": 0.18, "Cu 3d": 0.56, "Te 5s": 0.054, "Te 5p": 0.042, "S 3p": 0.33}}, "structure": {"cell": {"a": 6.538, "b": 11.428, "c": 6.791, "beta": 111.29}, "sites": [["Ag", "4g", 0, 0.1672, 0], ["Cu", "2c", 0, 0, 0.5], ["Te", "4h", 0, 0.3308, 0.5], ["S", "4i", 0.1966, 0, 0.2786], ["S", "8j", 0.2475, 0.3281, 0.2605]], "relaxed_in": "r²SCAN", "starting_structure": "a calculated one from the Alexandria database"}, "ground_state": {"method": "r²SCAN", "program": "our DFT code", "energy_above_hull_meV_per_atom": 104, "magnetic_order": "antiferromagnetic"}, "notes_on_the_results": {"notes": ["Part of Te 5p lies far down, among the s bands, which pull its lower mark down to −12.3 eV, and can pull its centre too, which comes out at −5.65 eV, so neither is given as a value.", "Within 1.5 eV of the Fermi level the density of states, per eV and atom and averaged over about 0.1 eV, is highest (0.66) at −0.30 eV. Unaveraged, it is under 0.002, as in a gap or a very light band, from about +0.48 to +0.83 eV.", "The remaining notes are on the crystal's structure and ground state.", "Only some starts reach its moments, and DFT often gives such a metal moments that the real one lacks, so this one's may not be real.", "The ground state's Fermi level lies about 0.5 eV below a gap of about 0.3 eV, with 2 holes between them for every 22 atoms."]}, "run_times": {"this_property": ["Our DFT code, r²SCAN single point with density of states (22 atoms, 147 k-points, 864-point k-mesh for the density of states, spin-polarised): 5.5 min on 16 vCPUs (AMD EPYC)."]}}